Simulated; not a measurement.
{"formula": "Na2TlNbSe4", "space_group": "Fmm2", "property": "band gap", "method": {"name": "HSE06, without phonons or spin–orbit coupling, but for the values that name the coupling", "program": "dft", "known_error": "In our tests on 150 semiconductors to which it gave 1 to 4 eV, HSE06 missed the measured gap by 0.3 eV on average, and was up to about 1 eV too narrow in ionic ones."}, "notes": ["The change that spin–orbit coupling makes to the gap is from HSE06 made self-consistent with it.", "Coordinates of k are in the reciprocal axes of the conventional cell."], "structure": {"cell": {"a": 9.934, "b": 10.788, "c": 8.059}, "sites": [["Na", "8b", 0.25, 0.25, 0], ["Tl", "4a", 0, 0, 0.0629], ["Nb", "4a", 0, 0, 0.5609], ["Se", "8c", 0, 0.1898, 0.7221], ["Se", "8d", 0.1909, 0, 0.3785]], "relaxed_in": "r²SCAN+rVV10", "starting_structure": "a calculated one from the Alexandria database"}, "values": {"band_gap_eV": 2.17, "gap_type": "direct", "valence_top_at": "zone-boundary point k = (0, 0, 1)", "conduction_bottom_at": "zone-boundary point k = (0, 0, 1)", "least_direct_gap_eV": 2.17, "band_gap_with_spin_orbit_eV": 2.12, "least_direct_gap_with_spin_orbit_eV": 2.12}, "ground_state": {"method": "r²SCAN+rVV10", "program": "dft", "energy_above_hull_meV_per_atom": 17, "band_gap_eV": 1.68, "band_gap_with_spin_orbit_eV": 1.64, "magnetic_order": "none"}, "run_times": {"this_property": ["HSE06 single point with band energies (8 atoms, 4×4×4 k-mesh, bands at 1 k-point): 20 s on 16 vCPUs (Intel Xeon).", "HSE06 single point (8 atoms, 16 k-points): 12 s on 16 vCPUs (Intel Xeon).", "HSE06+SOC single point (8 atoms, 16 k-points): 75 s on 16 vCPUs (Intel Xeon).", "Together these used 29 vCPU-minutes."]}}